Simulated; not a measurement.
{"material": "amorphous Si₉₁Al₉ oxide", "family": "silicate glasses and oxynitrides", "design": {"base": "Si", "second": "Al", "second_percent": 9, "third": null, "third_percent": 0, "fourth": null, "fourth_percent": 0, "nitrogen": 0}, "nominal_atomic_percent": {"Al": 3.05, "O": 66.16, "Si": 30.8}, "method": "The learned potential PET-MAD-S 1.6 cooled 6 melts of about 100 atoms (starting temperature 4300 to 4500 K) at 95 to 99 K/ps, with its pressure corrected to DFT's, to 45% of their starting temperature, and then to 300 K in a few ps. r²SCAN+rVV10 then relaxed each glass's atoms and volume at 0 K. Springs kept the hot anions from pairing. So fast a quench leaves more disorder than a real glass has, and the composition may really crystallise or unmix. VASP then calculated the cells in r²SCAN+rVV10 at one k-point, without spin. A cell counts as relaxed if no force is over 0.15 eV/Å. A learned potential proposes how the ions follow a strain or a field, and directions in which it slides are pinned. That can leave one cell's modulus a fifth too high. The moduli are Voigt's averages, an upper bound. Neighbours are counted within 1.32 times the cation's usual distance to its three nearest anions, and their means are over the cations. The mean bond length averages each kind of bond's median. The formation energy is from the elements' crystals and molecules, whose runs had their own cutoff and k-meshes, with no correction. The electrons' responses are plain r²SCAN's. The spectrum is of independent electrons on a finer mesh, with the empty bands raised by HSE06's shift. Tauc's line is fitted where α is 30,000 to 200,000 per cm, and no gap is given where it ends well below the cells' lowest transitions. The index is at 633 nm, from ε∞ in a finite field, with that spectrum's dispersion.", "check_against_measurements": {"summary": "Against measurements on dense films and bulk glasses of oxides and oxynitrides, this method's mean error, and its root-mean-square error in a change, were: density 1% low and 5% (45 cases); Young's modulus 18% low and 21% (29 cases); index 1% high and 3% (34 cases); dielectric constant κ 3% low and 37% (76 cases); Tauc gap 13% low and 23% (31 cases, and 1 with no value). Over amorphous materials of all sorts, they were 1% high and 2% for 50 bond lengths, and 1% high and 13% for 53 coordination numbers. No formation energy or thermal conductivity was compared.", "properties": {"density": {"bar": "met", "least_change_taken_as_resolved": "12%"}, "Young's modulus": {"bar": "missed, with an error in a change of 21% (23% among films), against a bar of 11% and 64% for predicting no change", "least_change_taken_as_resolved": "26%"}, "refractive index": {"bar": "missed, with an error in a change of 4.1% among films, against a bar of 3.5% and 19% for predicting no change", "least_change_taken_as_resolved": "7%"}, "dielectric constant κ": {"bar": "missed, with an error in a change of 37% (45% among films), against a bar of 15% and 90% for predicting no change", "least_change_taken_as_resolved": "57%"}, "Tauc gap": {"bar": "missed, with an error in a change of 23%, against a bar of 9% and 39% for predicting no change", "least_change_taken_as_resolved": "26%"}, "mean bond length": {"bar": "missed, with an error in a change of 2.7% among films, against a bar of 2% and 22% for predicting no change", "least_change_taken_as_resolved": "4%"}, "mean coordination number": {"bar": "missed, with an error in a change of 13% (15% among films), against a bar of 10% and 69% for predicting no change", "least_change_taken_as_resolved": "17%"}}}, "density_g_per_cm3": {"mean": 2.26, "standard_error": 0.024, "cells": 6}, "youngs_modulus_gpa": {"mean": 71.481, "standard_error": 2.576, "cells": 6}, "refractive_index": {"mean": 1.478, "standard_error": 0.004, "cells": 4}, "static_dielectric_constant": {"mean": 3.972, "standard_error": 0.016, "cells": 4}, "tauc_gap_ev": {"mean": 7.5, "standard_error": 0.073, "cells": 4}, "mean_coordination": {"mean": 4.0, "standard_error": 0.008, "cells": 6}, "mean_bond_length_angstrom": {"mean": 1.63, "standard_error": 0.003, "cells": 6}, "formation_energy_ev_per_atom": {"mean": -2.985, "standard_error": 0.007, "cells": 6}, "reuss_lower_bound_on_youngs_modulus_gpa": 65.805, "neighbours": {"Al": {"O": {"number": 4.0, "median_distance_angstrom": 1.751}}, "O": {"Al": {"number": 0.182, "median_distance_angstrom": 1.751}, "Si": {"number": 1.863, "median_distance_angstrom": 1.619}}, "Si": {"O": {"number": 4.0, "median_distance_angstrom": 1.619}}}, "spectrum": {"note": "Near and below the gap it includes the defect states that so fast a quench leaves.", "photon_energy_ev": [6.5, 7.0, 7.5, 8.0, 8.5, 9.0, 9.5, 10.0, 10.5], "epsilon_2": [0.002, 0.009, 0.026, 0.068, 0.161, 0.313, 0.508, 0.801, 1.075]}, "notes_on_the_results": {"remarks": ["HSE06's highest filled and lowest empty levels at Γ, which may be a defect's, lie 6.82, 6.11, 5.89, 6.47 eV apart in the cells. It puts the six levels on each side of the gap 1.14 eV further apart, on average, than r²SCAN does.", "Tauc's line is fitted to the cells' mean r²SCAN spectrum of independent electrons, raised by that much, where α is 30,000 to 200,000 cm⁻¹. α first reaches 10,000 cm⁻¹ at 7.80 eV and 100,000 cm⁻¹ at 9.20 eV.", "The cells' own indices are 1.473, 1.490, 1.474, 1.477, and those cells' mean density is 2.285 g/cm³."]}, "run_times": ["melt and quench on the learned potential PET-MAD-S 1.6 (with VASP's single points, to correct its pressure), 6 runs (98 to 103 atoms): 4,566 to 10,377 s each on 4 vCPUs (AMD EPYC).", "r²SCAN+rVV10 relaxation in VASP, 6 runs (98 to 103 atoms): 283 to 410 s each on 16 vCPUs (AMD EPYC).", "r²SCAN response to a field in VASP, 4 runs (98 to 103 atoms): 972 to 3,811 s each on 16 vCPUs (AMD EPYC).", "r²SCAN response to a field in VASP (again, by damped steps, as the Born charges had missed their sum rule), 4 runs (98 to 103 atoms): 1,854 to 3,002 s each on 16 vCPUs (AMD EPYC).", "r²SCAN+rVV10 force constants in VASP, 4 runs (98 to 103 atoms): 431 to 641 s each on 16 vCPUs (AMD EPYC, Intel Xeon).", "r²SCAN+rVV10 elastic constants in VASP, 6 runs (98 to 103 atoms): 645 to 1,342 s each on 16 vCPUs (AMD EPYC).", "HSE06 levels in VASP, 4 runs (98 to 103 atoms): 143 to 332 s each on 16 vCPUs (AMD EPYC).", "r²SCAN optical spectrum in VASP, 4 runs (98 to 103 atoms): 437 to 675 s each on 16 vCPUs (AMD EPYC)."]}